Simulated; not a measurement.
{"formula": "BaAlGeF", "space_group": "P4/nmm", "property": "electric field gradients and quadrupole couplings", "method": {"name": "r²SCAN", "program": "dft", "known_error": "In our tests on 74 crystals, 83 quadrupole couplings of various elements lay typically 10% from the measured ones, and within 25% four times in five, though small ones can be far off."}, "notes": ["The gradients are for atoms at rest. Vzz is the tensor's principal value of largest size. A coupling is the size of eQVzz/h, for the isotope's tabulated quadrupole moment Q (Stone, IAEA, INDC(NDS)-0833, 2021)."], "caution": "Some of these results are doubtful; see the notes after them.", "values": {"sites": {"Ba": {"Vzz_1e21_V_per_m2": -0.34, "asymmetry": 0.0, "isotope": "137Ba", "quadrupole_coupling_size_MHz": 1.95, "highest_NQR_line_MHz": 0.976}, "Al": {"Vzz_1e21_V_per_m2": -0.29, "asymmetry": 0.0, "Vzz_axis": "along c", "isotope": "27Al", "quadrupole_coupling_size_MHz": 1.02, "highest_NQR_line_MHz": 0.305}, "Ge": {"Vzz_1e21_V_per_m2": -3.06, "asymmetry": 0.0, "isotope": "73Ge", "quadrupole_coupling_size_MHz": 14.5, "highest_NQR_line_MHz": 2.42}, "F": {"Vzz_1e21_V_per_m2": 0.9, "asymmetry": 0.0}}}, "structure": {"origin_choice": 2, "cell": {"a": 4.227, "c": 9.894}, "sites": [["Ba", "2c", 0.25, 0.25, 0.3418], ["Al", "2a", 0.75, 0.25, 0], ["Ge", "2c", 0.25, 0.25, 0.8452], ["F", "2b", 0.75, 0.25, 0.5]], "relaxed_in": "r²SCAN", "starting_structure": "a calculated one from the Materials Project"}, "ground_state": {"method": "r²SCAN", "program": "dft", "energy_above_hull_meV_per_atom": 0, "magnetic_order": "none"}, "notes_on_the_results": {"notes": ["By Löwdin's projections, Al's p orbital along the axis of Vzz holds 0.66 electrons, and the two across it 0.61 each on average. These counts move charge from anions to cations, so they compare only between sites with like neighbours, and to about 0.03 electron. In our tests an imbalance of under 0.2 electron followed the gradient poorly.", "At Ba, Ge and F, a coarser mesh of k-points may change the gradient by up to a quarter, or by 0.04 × 10²¹ V/m² where it is small.", "The remaining notes are on the crystal's structure and ground state.", "The ground state's bands, in r²SCAN, touch or overlap only slightly, and that functional can close a real gap."]}, "run_times": {"this_property": ["r²SCAN single point with electric field gradients (8 atoms, 2,250 k-points): 11 s on 16 vCPUs (AMD EPYC).", "r²SCAN single point with electric field gradients (8 atoms, 1,024 k-points): 14 s on 4 vCPUs (AMD EPYC).", "r²SCAN single point (8 atoms, 486 k-points): 13 s on 4 vCPUs (AMD EPYC).", "Together these used 4.7 vCPU-minutes."]}}